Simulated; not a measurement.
{"formula": "Cs2CaCuCl6", "space_group": "I4/mmm", "property": "magnetic ground state among collinear orders", "method": {"name": "r²SCAN+rVV10", "program": "dft", "known_error": "On insulators without a U in our tests, it told rightly whether a magnet has a net moment or is an antiferromagnet in 124 of 135, missed measured ordered moments by 0.4 μB on average, and gave an order to 9 of 22 that really have none. Its competing phases and elements may have used any of our builds. Put on one zero, their energies agreed within 0.13 meV per atom in nine of ten, but about one magnetic run in fifty ended in another state."}, "notes": ["The moments are spins alone, and a site's is that within a sphere whose radius is about 0.4 of its atom's shortest bond.", "A label such as Cl1 counts that element's sites, in the structure's order.", "Without a U, the gap in r²SCAN+rVV10 of a compound with moments on an open d shell can be several times too narrow."], "caution": "Some of these results are doubtful; see the notes after them.", "values": {"magnetic_order": "antiferromagnetic", "kind_of_order_is_decided_in_this_method": true, "net_moment_μB_per_formula_unit": 0.0, "site_moments_μB": {"Cu": [0.63, -0.63], "Cl1": [0.07, -0.07], "Cl2": [0.03, -0.03]}, "list_of_orders": [{"order": "the ground state's order (spins opposed in half of the Cu–Cu pairs at 7.23 Å and half at 7.38 Å)", "energy_meV_per_magnetic_atom": -2.3}, {"order": "spins opposed in all of the Cu–Cu pairs at 7.23 Å and none at 7.38 Å", "energy_meV_per_magnetic_atom": -0.9}, {"order": "spins opposed in half of the Cu–Cu pairs at 7.23 Å and all at 7.38 Å", "energy_meV_per_magnetic_atom": -0.8}, {"order": "parallel spins", "energy_meV_per_magnetic_atom": 0}]}, "structure": {"cell": {"a": 7.38, "c": 10.01}, "sites": [["Cs", "4d", 0, 0.5, 0.25], ["Ca", "2a", 0, 0, 0], ["Cu", "2b", 0, 0, 0.5], ["Cl", "4e", 0, 0, 0.2731], ["Cl", "8h", 0.2569, 0.2569, 0]], "relaxed_in": "r²SCAN+rVV10", "starting_structure": "a calculated one from the Alexandria database"}, "ground_state": {"method": "r²SCAN+rVV10", "program": "dft", "energy_above_hull_meV_per_atom": 37}, "notes_on_the_results": {"notes": ["By their coarse meshes of k-points, the list's energies can be several meV off.", "Spins are opposed in half of the Cu–Cu pairs at 7.23 Å and in half at 7.38 Å. The spins form alternating (101) layers, 5.9 Å apart. With its spins parallel, the net moment is 1.00 μB per formula unit, which counts the spin outside the spheres too.", "This is the lowest state found from five collinear starts. The list's distances and energies, per Cu, are from rougher runs with fewer k-points, on the structure relaxed from parallel spins. With the full k-points, and relaxed only where that promised a gain, this state lies 2.3 meV per Cu below parallel spins. Relaxing this order promised next to no gain, so its structure is the one to which the parallel start relaxed. The list leaves out the state without moments, which lies at +353."]}}